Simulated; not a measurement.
{"material": "Nb₃Rh on Si(111)", "family": "metallic compounds on silicon and germanium", "design": {"semiconductor": "Si", "face": "(111)", "contact": "Nb3Rh"}, "name": "Nb₃Rh on Si(111)", "semiconductor": "Si", "semiconductor_face": "(111)", "contact": "Nb3Rh", "contact_structure": "relaxed from COD 1538197", "contact_space_group": "Pm-3n", "spin": "none, so any magnetic order is left out", "terminating_element": null, "segregated_element": null, "method": "Periodic cells of alternating semiconductor and contact, each with two interfaces and its own orientation of the contact, which takes the strain. The learned potential PET-MAD chose each cell's endings and arrangement. Our DFT code then relaxed all but the semiconductor's middle in r²SCAN (PAW, 480 eV). A barrier joins r²SCAN's Fermi level to the bulk's HSE06 band edges through the electrostatic potential in that middle, with spin–orbit coupling in the valence edge. It and the interface energy are means of the cell's two interfaces. The interface energy is against the bulk semiconductor and the strained contact, whose strain energy is the learned potential's, at the chemical potentials given, which are in the middle of any range that is left free, and against the pure element for any added atoms. That with no reservoir has each cell at the potentials that favour it least, of those that the two crystals allow. A relaxation has settled once its forces are under 0.12 eV/Å and the next step promises under 0.03 eV, or once they are under 0.35 eV/Å and two steps have gained under 0.03 eV.", "check_against_measurements": {"summary": "This method failed its comparison with measurements on such contacts. Against published barriers of 12 compound contacts on Si and Ge, half of them sputtered nitrides and most with one reading, it was 0.30 eV off (root mean square). The difference between two contacts was 0.36 eV off, which is worse than the 0.26 eV of predicting none, and had the right sign in only 7 of 18 pairs that differ by 0.2 eV or more. Three of the nitrides, including the worst miss, had an amorphous layer at the interface, which the calculation lacks, but it fails without them too. SiGe and interface energies are unchecked. So these values are this method's, and aren't known to be a real contact's.", "properties": {}}, "notes": ["every interface is clean and at 0 K; the search lets the outer 3 to 4 Å of each crystal mix, which for a reactive metal can take up most or all of the contact, as that may be only 11 Å thick", "the search is short and can miss the lowest arrangement, and the barriers have no image lowering or band bending", "the k-mesh is shifted to leave out the zone's centre, so states at a band's very edge aren't sampled; a negative barrier means that the Fermi level lies in the band, and its size is rough", "VASP supplied the band edges' small steps from the k-mesh to the true extrema, and the spin–orbit shift"], "caution": "Some of these results are doubtful; see the notes after them.", "electron_barrier_eV": 0.44, "hole_barrier_eV": 0.68, "hse06_band_gap_eV": 1.12, "interface_energy_J_per_m2": -0.34, "interface_energy_with_no_reservoir_J_per_m2": 0.09, "values_are": "means over the cells", "cells_without_a_result": 0, "barrier_standard_error_eV": 0.1, "barrier_standard_error_is": "from the 0.14 eV by which such a contact's cells usually scatter", "chemical_potentials_against_the_elements_eV": {"Si": 0.0, "Nb": -0.21, "Rh": -0.63}, "cells": [{"contact_face": "(111)", "contact_strains_percent": [5.7, 5.7], "area_angstrom2": 51.3, "formula": "Nb24Rh13Si62", "electron_barrier_eV": 0.47, "hole_barrier_eV": 0.65, "interface_energy_J_per_m2": -0.36, "rough_electron_barriers_at_the_semiconductors_upper_and_lower_faces_from_the_field_in_its_middle_eV": [0.41, 0.52], "depth_of_the_deepest_atom_whose_bonding_differs_from_the_bulks_angstrom": 4.0, "k_mesh": [4, 4, 1], "largest_force_eV_per_angstrom": 0.1, "relaxation_settled": true, "thickest_mixed_layer_angstrom": 2.2, "contact_atoms": 37, "contact_atoms_over_3.6_angstrom_from_the_semiconductors": 17, "structure_from_the_learned_potential": {"lattice_angstrom": [[7.693, 0.0, 0.0], [-3.846, 6.662, 0.0], [-2.913, -0.363, 35.448]], "species": ["Rh", "Nb", "Nb", "Nb", "Rh", "Nb", "Nb", "Nb", "Rh", "Si", "Si", "Si", "Si", "Si", "Si", "Si", "Rh", "Rh", "Si", "Si", "Si", "Si", "Si", "Si", "Si", "Si", "Si", "Si", "Si", "Si", "Si", "Si", "Si", "Si", "Si", "Si", "Si", "Si", "Si", "Si", "Si", "Si", "Si", "Si", "Si", "Si", "Si", "Si", "Si", "Si", "Si", "Si", "Si", "Si", "Si", "Si", "Si", "Si", "Si", "Si", "Si", "Si", "Si", "Si", "Si", "Si", "Rh", "Rh", "Si", "Si", "Si", "Si", "Si", "Si", "Rh", "Si", "Nb", "Nb", "Nb", "Rh", "Nb", "Nb", "Nb", "Rh", "Nb", "Nb", "Nb", "Rh", "Nb", "Nb", "Nb", "Rh", "Nb", "Nb", "Nb", "Rh", "Nb", "Nb", "Nb"], "cartesian_positions_angstrom": [[1.378, 6.198, -14.921], [0.45, 3.365, -14.325], [0.276, 0.129, -14.301], [3.24, 1.743, -14.287], [5.181, 4.065, -13.648], [-0.418, 6.08, -12.916], [2.371, 4.543, -12.701], [6.002, 1.411, -12.714], [1.222, 1.545, -12.091], [-2.87, 5.692, -11.89], [-0.206, 3.59, -11.84], [3.648, 1.902, -11.665], [1.265, 6.228, -10.852], [5.402, 3.373, -10.679], [7.31, 0.646, -10.528], [1.793, 3.233, -10.471], [2.863, 0.128, -10.332], [3.495, 4.93, -10.045], [5.793, 3.279, -8.3], [0.129, 6.587, -8.296], [0.047, 0.091, -8.265], [1.951, 3.328, -8.168], [2.049, 1.073, -7.497], [3.918, 4.45, -7.485], [0.002, 4.41, -7.454], [5.8, 1.101, -7.43], [1.923, 1.11, -5.104], [0.0, 4.442, -5.104], [5.77, 1.11, -5.104], [3.846, 4.442, -5.104], [3.846, 2.221, -4.318], [1.923, 5.552, -4.318], [0.0, 2.221, -4.318], [-1.923, 5.552, -4.318], [3.846, 2.221, -1.963], [1.923, 5.552, -1.963], [0.0, 2.221, -1.963], [-1.923, 5.552, -1.963], [-1.923, 3.331, -1.178], [-3.846, 6.662, -1.178], [1.923, 3.331, -1.178], [0.0, 6.662, -1.178], [-1.923, 3.331, 1.178], [-3.846, 6.662, 1.178], [1.923, 3.331, 1.178], [0.0, 6.662, 1.178], [0.0, 4.442, 1.963], [1.923, 1.11, 1.963], [3.846, 4.442, 1.963], [5.77, 1.11, 1.963], [0.0, 4.442, 4.318], [1.923, 1.11, 4.318], [3.846, 4.442, 4.318], [5.77, 1.11, 4.318], [1.923, 5.552, 5.104], [3.846, 2.221, 5.104], [-1.923, 5.552, 5.104], [0.0, 2.221, 5.104], [0.001, 2.187, 7.404], [-1.959, 5.46, 7.462], [1.972, 5.491, 7.472], [3.857, 2.134, 7.502], [-0.009, 6.539, 8.087], [0.028, -0.012, 8.267], [1.964, 3.309, 8.379], [5.714, 3.296, 8.409], [-0.085, 2.466, 9.742], [3.795, 2.754, 10.096], [0.018, 6.647, 10.378], [0.153, 0.105, 10.641], [5.743, 1.574, 10.887], [1.678, 3.555, 11.005], [-0.604, 4.026, 11.507], [3.751, 4.696, 11.66], [-1.718, 6.003, 11.96], [2.835, 1.638, 11.979], [1.536, 6.08, 12.407], [0.216, 1.712, 12.662], [5.044, 2.87, 12.962], [2.311, 3.593, 13.556], [4.188, 5.93, 14.13], [-0.61, 4.236, 14.196], [3.347, 0.709, 14.303], [6.162, 1.356, 14.867], [4.18, 3.633, 15.594], [1.334, 1.998, 15.564], [1.382, 5.267, 15.538], [-1.585, 5.83, 16.266], [4.247, 1.394, 17.005], [-0.622, 3.02, 16.943], [3.253, 6.396, 16.983], [2.279, 3.6, 17.68], [0.325, 5.81, 18.35], [5.192, 4.196, 18.4], [1.33, 0.797, 18.392], [6.129, 1.364, 19.084], [0.384, 3.626, 19.81], [3.212, 5.23, 19.797], [3.205, 1.939, 19.788]]}, "structure_relaxed_in_r2scan": {"lattice_angstrom": [[7.693, 0.0, 0.0], [-3.846, 6.662, 0.0], [-2.826, 0.0, 35.37]], "species": ["Rh", "Nb", "Nb", "Nb", "Rh", "Nb", "Nb", "Nb", "Rh", "Si", "Si", "Si", "Si", "Si", "Si", "Si", "Rh", "Rh", "Si", "Si", "Si", "Si", "Si", "Si", "Si", "Si", "Si", "Si", "Si", "Si", "Si", "Si", "Si", "Si", "Si", "Si", "Si", "Si", "Si", "Si", "Si", "Si", "Si", "Si", "Si", "Si", "Si", "Si", "Si", "Si", "Si", "Si", "Si", "Si", "Si", "Si", "Si", "Si", "Si", "Si", "Si", "Si", "Si", "Si", "Si", "Si", "Rh", "Rh", "Si", "Si", "Si", "Si", "Si", "Si", "Rh", "Si", "Nb", "Nb", "Nb", "Rh", "Nb", "Nb", "Nb", "Rh", "Nb", "Nb", "Nb", "Rh", "Nb", "Nb", "Nb", "Rh", "Nb", "Nb", "Nb", "Rh", "Nb", "Nb", "Nb"], "cartesian_positions_angstrom": [[1.279, 5.877, -14.904], [0.367, 3.046, -14.367], [0.188, -0.21, -14.295], [3.229, 1.34, -14.164], [5.141, 3.718, -13.727], [-0.473, 5.588, -12.73], [2.33, 4.291, -12.73], [6.03, 1.123, -12.701], [1.264, 1.156, -12.21], [-3.005, 5.408, -11.904], [0.081, 3.182, -11.807], [4.112, 2.635, -11.788], [1.552, 5.964, -10.906], [5.895, 3.686, -10.582], [7.481, 0.496, -10.515], [2.092, 2.683, -10.458], [3.546, 0.636, -10.748], [3.359, 4.787, -9.922], [5.859, 3.372, -8.221], [-0.007, 6.747, -8.438], [-0.009, 0.064, -8.228], [1.906, 3.339, -8.191], [1.971, 1.102, -7.44], [3.899, 4.427, -7.463], [0.032, 4.565, -7.475], [5.738, 1.133, -7.474], [1.923, 1.11, -5.104], [0.0, 4.442, -5.104], [5.77, 1.11, -5.104], [3.846, 4.442, -5.104], [3.846, 2.221, -4.318], [1.923, 5.552, -4.318], [0.0, 2.221, -4.318], [-1.923, 5.552, -4.318], [3.846, 2.221, -1.963], [1.923, 5.552, -1.963], [0.0, 2.221, -1.963], [-1.923, 5.552, -1.963], [-1.923, 3.331, -1.178], [-3.846, 6.662, -1.178], [1.923, 3.331, -1.178], [0.0, 6.662, -1.178], [-1.923, 3.331, 1.178], [-3.846, 6.662, 1.178], [1.923, 3.331, 1.178], [0.0, 6.662, 1.178], [0.0, 4.442, 1.963], [1.923, 1.11, 1.963], [3.846, 4.442, 1.963], [5.77, 1.11, 1.963], [0.0, 4.442, 4.318], [1.923, 1.11, 4.318], [3.846, 4.442, 4.318], [5.77, 1.11, 4.318], [1.923, 5.552, 5.104], [3.846, 2.221, 5.104], [-1.923, 5.552, 5.104], [0.0, 2.221, 5.104], [-0.055, 2.078, 7.425], [-1.944, 5.392, 7.443], [1.948, 5.402, 7.465], [3.839, 2.086, 7.5], [-0.014, 6.496, 8.107], [0.013, -0.119, 8.218], [1.906, 3.236, 8.371], [5.714, 3.245, 8.387], [-0.081, 2.568, 9.776], [3.829, 2.733, 10.062], [-0.037, 6.754, 10.39], [0.186, 0.138, 10.572], [5.76, 1.516, 10.855], [1.724, 3.619, 10.942], [-0.477, 4.201, 11.495], [3.783, 4.745, 11.644], [-1.738, 6.063, 11.975], [2.804, 1.707, 11.985], [1.561, 6.044, 12.402], [0.176, 1.764, 12.622], [5.085, 2.897, 12.902], [2.395, 3.612, 13.571], [4.225, 5.993, 14.159], [-0.548, 4.21, 14.168], [3.403, 0.73, 14.272], [6.164, 1.389, 14.88], [4.264, 3.688, 15.55], [1.392, 1.983, 15.546], [1.389, 5.31, 15.54], [-1.552, 5.861, 16.239], [4.286, 1.43, 16.993], [-0.561, 3.07, 16.904], [3.289, 6.404, 16.924], [2.298, 3.626, 17.652], [0.378, 5.813, 18.297], [5.2, 4.208, 18.331], [1.354, 0.825, 18.371], [6.174, 1.408, 19.048], [0.384, 3.61, 19.744], [3.273, 5.347, 19.732], [3.243, 1.965, 19.703]]}}, {"contact_face": "(111)", "contact_strains_percent": [5.7, 5.7], "area_angstrom2": 51.3, "formula": "Nb28Rh13Si63", "electron_barrier_eV": 0.42, "hole_barrier_eV": 0.7, "interface_energy_J_per_m2": -0.32, "rough_electron_barriers_at_the_semiconductors_upper_and_lower_faces_from_the_field_in_its_middle_eV": [0.58, 0.25], "depth_of_the_deepest_atom_whose_bonding_differs_from_the_bulks_angstrom": 4.0, "k_mesh": [4, 4, 1], "largest_force_eV_per_angstrom": 0.233, "relaxation_settled": true, "thickest_mixed_layer_angstrom": 2.3, "contact_atoms": 41, "contact_atoms_over_3.6_angstrom_from_the_semiconductors": 21, "structure_from_the_learned_potential": {"lattice_angstrom": [[7.693, 0.0, 0.0], [-3.846, 6.662, 0.0], [-2.766, -1.752, 37.396]], "species": ["Rh", "Nb", "Nb", "Nb", "Rh", "Nb", "Nb", "Nb", "Rh", "Si", "Si", "Si", "Rh", "Si", "Si", "Si", "Si", "Nb", "Si", "Si", "Si", "Si", "Si", "Si", "Si", "Si", "Si", "Si", "Si", "Si", "Si", "Si", "Si", "Si", "Si", "Si", "Si", "Si", "Si", "Si", "Si", "Si", "Si", "Si", "Si", "Si", "Si", "Si", "Si", "Si", "Si", "Si", "Si", "Si", "Si", "Si", "Si", "Si", "Si", "Si", "Si", "Si", "Si", "Si", "Si", "Si", "Si", "Rh", "Rh", "Si", "Si", "Si", "Si", "Si", "Si", "Si", "Rh", "Nb", "Nb", "Nb", "Rh", "Nb", "Nb", "Nb", "Rh", "Nb", "Nb", "Nb", "Rh", "Nb", "Nb", "Nb", "Rh", "Nb", "Nb", "Nb", "Rh", "Nb", "Nb", "Nb", "Rh", "Nb", "Nb", "Nb"], "cartesian_positions_angstrom": [[1.694, 5.629, -15.493], [6.337, 1.705, -15.026], [3.674, 3.506, -14.928], [-1.144, 5.013, -14.909], [1.663, 1.174, -14.367], [0.925, 3.96, -13.374], [4.437, 0.536, -13.288], [3.717, 5.806, -13.195], [5.636, 3.374, -12.698], [-0.325, 1.736, -12.72], [3.32, 3.039, -12.422], [-1.364, 5.618, -12.379], [1.846, 1.2, -11.628], [1.722, 5.574, -11.381], [5.609, 2.284, -10.604], [3.947, 0.584, -10.526], [1.945, 3.376, -10.513], [4.268, 4.872, -10.517], [-0.219, 0.674, -10.504], [5.753, 3.288, -8.357], [0.007, 6.66, -8.255], [-3.806, 6.638, -8.212], [1.868, 3.303, -8.189], [3.833, 4.389, -7.501], [-0.053, 4.435, -7.488], [5.775, 1.078, -7.448], [1.946, 1.088, -7.435], [1.923, 1.11, -5.104], [0.0, 4.442, -5.104], [5.77, 1.11, -5.104], [3.846, 4.442, -5.104], [3.846, 2.221, -4.318], [1.923, 5.552, -4.318], [0.0, 2.221, -4.318], [-1.923, 5.552, -4.318], [3.846, 2.221, -1.963], [1.923, 5.552, -1.963], [0.0, 2.221, -1.963], [-1.923, 5.552, -1.963], [-1.923, 3.331, -1.178], [-3.846, 6.662, -1.178], [1.923, 3.331, -1.178], [0.0, 6.662, -1.178], [-1.923, 3.331, 1.178], [-3.846, 6.662, 1.178], [1.923, 3.331, 1.178], [0.0, 6.662, 1.178], [0.0, 4.442, 1.963], [1.923, 1.11, 1.963], [3.846, 4.442, 1.963], [5.77, 1.11, 1.963], [0.0, 4.442, 4.318], [1.923, 1.11, 4.318], [3.846, 4.442, 4.318], [5.77, 1.11, 4.318], [1.923, 5.552, 5.104], [3.846, 2.221, 5.104], [-1.923, 5.552, 5.104], [0.0, 2.221, 5.104], [3.74, 2.224, 7.444], [-0.053, 2.134, 7.424], [1.82, 5.588, 7.457], [-1.975, 5.544, 7.575], [5.766, 3.276, 8.135], [1.808, 3.356, 8.095], [3.756, 6.614, 8.35], [3.798, 0.06, 8.405], [4.458, 2.184, 9.876], [-2.076, 6.501, 10.097], [-1.05, 2.876, 10.364], [2.351, 3.47, 10.334], [3.203, 5.968, 10.639], [4.211, 0.064, 10.972], [0.591, 1.546, 11.369], [-0.898, 4.87, 11.483], [4.572, 3.524, 11.849], [2.8, 1.783, 12.059], [1.67, 4.733, 12.466], [5.92, 1.207, 12.514], [-3.04, 5.936, 12.791], [-1.084, 3.865, 13.589], [3.808, 0.023, 14.009], [0.883, 1.672, 14.108], [3.629, 3.326, 14.241], [2.781, 6.108, 14.78], [-1.992, 5.533, 15.515], [5.677, 2.174, 15.501], [0.826, 3.918, 15.464], [2.775, 1.646, 16.188], [3.721, 4.484, 16.923], [0.863, 6.128, 16.877], [-0.115, 1.07, 16.89], [-1.064, 3.873, 17.609], [1.836, 3.287, 18.291], [1.827, 0.025, 18.327], [4.677, 1.655, 18.316], [2.776, 6.092, 18.999], [-0.111, 2.24, 19.717], [4.743, 3.859, 19.732], [-0.119, 5.498, 19.673], [2.779, 1.665, 20.384], [5.703, 1.069, 21.137], [1.801, 4.452, 21.137], [-3.046, 6.071, 21.136]]}, "structure_relaxed_in_r2scan": {"lattice_angstrom": [[7.693, 0.0, 0.0], [-3.846, 6.662, 0.0], [-2.688, -1.645, 37.363]], "species": ["Rh", "Nb", "Nb", "Nb", "Rh", "Nb", "Nb", "Nb", "Rh", "Si", "Si", "Si", "Rh", "Si", "Si", "Si", "Si", "Nb", "Si", "Si", "Si", "Si", "Si", "Si", "Si", "Si", "Si", "Si", "Si", "Si", "Si", "Si", "Si", "Si", "Si", "Si", "Si", "Si", "Si", "Si", "Si", "Si", "Si", "Si", "Si", "Si", "Si", "Si", "Si", "Si", "Si", "Si", "Si", "Si", "Si", "Si", "Si", "Si", "Si", "Si", "Si", "Si", "Si", "Si", "Si", "Si", "Si", "Rh", "Rh", "Si", "Si", "Si", "Si", "Si", "Si", "Si", "Rh", "Nb", "Nb", "Nb", "Rh", "Nb", "Nb", "Nb", "Rh", "Nb", "Nb", "Nb", "Rh", "Nb", "Nb", "Nb", "Rh", "Nb", "Nb", "Nb", "Rh", "Nb", "Nb", "Nb", "Rh", "Nb", "Nb", "Nb"], "cartesian_positions_angstrom": [[1.601, 5.547, -15.506], [6.211, 1.65, -15.034], [3.571, 3.486, -14.914], [-1.175, 4.894, -14.969], [1.646, 1.088, -14.336], [0.83, 3.901, -13.293], [4.405, 0.41, -13.285], [3.659, 5.784, -13.205], [5.551, 3.318, -12.678], [-0.431, 1.654, -12.725], [3.25, 2.895, -12.447], [-1.456, 5.541, -12.428], [1.798, 1.068, -11.623], [1.683, 5.556, -11.363], [5.57, 2.264, -10.576], [3.907, 0.564, -10.523], [1.79, 3.281, -10.615], [4.057, 4.787, -10.456], [-0.278, 0.599, -10.51], [5.798, 3.302, -8.362], [0.041, 6.639, -8.254], [-3.791, 6.691, -8.198], [1.967, 3.344, -8.277], [3.914, 4.44, -7.486], [0.009, 4.418, -7.499], [5.78, 1.107, -7.437], [1.995, 1.124, -7.451], [1.923, 1.11, -5.104], [0.0, 4.442, -5.104], [5.77, 1.11, -5.104], [3.846, 4.442, -5.104], [3.846, 2.221, -4.318], [1.923, 5.552, -4.318], [0.0, 2.221, -4.318], [-1.923, 5.552, -4.318], [3.846, 2.221, -1.963], [1.923, 5.552, -1.963], [0.0, 2.221, -1.963], [-1.923, 5.552, -1.963], [-1.923, 3.331, -1.178], [-3.846, 6.662, -1.178], [1.923, 3.331, -1.178], [0.0, 6.662, -1.178], [-1.923, 3.331, 1.178], [-3.846, 6.662, 1.178], [1.923, 3.331, 1.178], [0.0, 6.662, 1.178], [0.0, 4.442, 1.963], [1.923, 1.11, 1.963], [3.846, 4.442, 1.963], [5.77, 1.11, 1.963], [0.0, 4.442, 4.318], [1.923, 1.11, 4.318], [3.846, 4.442, 4.318], [5.77, 1.11, 4.318], [1.923, 5.552, 5.104], [3.846, 2.221, 5.104], [-1.923, 5.552, 5.104], [0.0, 2.221, 5.104], [3.744, 2.215, 7.416], [-0.049, 2.091, 7.439], [1.804, 5.556, 7.453], [-1.956, 5.534, 7.592], [5.757, 3.252, 8.107], [1.813, 3.326, 8.143], [3.73, 6.558, 8.372], [3.813, 0.082, 8.394], [4.43, 2.163, 9.892], [-1.914, 6.486, 10.056], [-1.032, 2.78, 10.288], [2.39, 3.526, 10.391], [3.222, 5.943, 10.686], [4.153, 0.111, 11.069], [0.626, 1.497, 11.288], [-0.821, 4.77, 11.373], [4.682, 3.519, 11.844], [2.768, 1.878, 12.13], [1.606, 4.811, 12.575], [5.959, 1.174, 12.536], [-2.958, 5.952, 12.767], [-1.044, 3.979, 13.59], [3.816, 0.13, 14.089], [0.834, 1.68, 14.093], [3.614, 3.426, 14.217], [2.808, 6.17, 14.827], [-1.98, 5.638, 15.521], [5.67, 2.257, 15.48], [0.844, 3.938, 15.486], [2.765, 1.723, 16.176], [3.75, 4.524, 16.918], [0.863, 6.182, 16.861], [-0.099, 1.168, 16.902], [-1.067, 3.932, 17.602], [1.834, 3.361, 18.276], [1.829, 0.054, 18.292], [4.699, 1.723, 18.306], [2.797, 6.149, 18.984], [-0.09, 2.283, 19.694], [4.755, 3.939, 19.688], [-0.065, 5.591, 19.646], [2.789, 1.745, 20.314], [5.703, 1.094, 21.121], [1.8, 4.485, 21.134], [-3.009, 6.148, 21.088]]}}], "notes_on_the_results": {"notes": ["in all of its cells the two crystals have mixed, so the interface isn't abrupt: the barrier there is that of the mixed layer found, and not of the contact's own crystal and face, and the interface energy includes the heat of that reaction, as far as this thin cell and short search let it go", "the search could add or remove atoms at the chemical potentials given, as if from a reservoir, and the interface energy includes what that gained; had the two crystals been their only source, with pure elements left over, the same cells would give 0.09 J/m², or less if those elements reacted in turn"]}, "run_times": ["structure search with the learned potential PET-MAD, 2 runs (99 to 104 atoms): 590 to 736 s each on 16 vCPUs (AMD EPYC).", "r²SCAN relaxation in our DFT code, 2 runs (99 to 104 atoms): 104 to 149 s each on 16 vCPUs (AMD EPYC, Intel Xeon).", "r²SCAN single point in our DFT code (99 atoms): 211 s on 16 vCPUs (AMD EPYC).", "r²SCAN single point in our DFT code (104 atoms): 93 s on 16 vCPUs (Intel Xeon)."]}